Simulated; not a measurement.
{"formula": "C7H7ClCoN2O4", "space_group": "C2/c", "property": "electric field gradients and quadrupole couplings", "method": {"name": "r²SCAN+rVV10", "program": "dft", "known_error": "In our tests on 74 crystals, none a known magnet or with a U, 83 quadrupole couplings lay typically 10% from the measured ones, but small ones can be far off, and in four salts with nearly degenerate d orbitals Fe's Mössbauer splittings were mostly 1.6 to 3 times too large."}, "notes": ["The gradients are for atoms at rest. Vzz is the tensor's principal value of largest size. A coupling is the size of eQVzz/h, for the isotope's tabulated quadrupole moment Q (Stone, IAEA, INDC(NDS)-0833, 2021). A site's number counts its element's sites in the structure's order.", "The gradients are those of the magnetic state, whose order, uneven filling of the orbitals or slight distortion can give a site a gradient or an asymmetry that the structure's symmetry forbids. Where it makes a site's atoms differ, the largest is given. An NQR line leaves out the hyperfine field of that order, which would split it.", "Our tests had no ²H, and no ¹⁴N in a molecule. Where water or a CH₃, NH₃ or NH₄ group turns, a measured coupling is an average, and can be far smaller.", "The remaining notes are on the crystal's structure and ground state.", "Without a U, the gap in r²SCAN+rVV10 of a compound with moments on an open d shell can be several times too narrow.", "r²SCAN+rVV10 can choose the wrong magnetic order, or give one to a crystal that really has none."], "caution": "The crystal's structure or ground state is in some doubt; see the notes after the results.", "structure": {"cell": {"a": 7.548, "b": 16.246, "c": 7.995, "beta": 115.07}, "sites": [["Co", "4a", 0, 0, 0], ["C", "4e", 0, 0.3761, 0.25], ["C", "8f", 0.0098, 0.2468, 0.3387], ["C", "8f", 0.0475, 0.3576, 0.5707], ["C", "8f", 0.2256, 0.4146, 0.6538], ["O", "8f", 0.1779, 0.0741, 0.4377], ["O", "8f", 0.2444, 0.057, 0.1901], ["N", "8f", 0.0156, 0.328, 0.39], ["H", "4e", 0, 0.4424, 0.25], ["H", "8f", 0.0212, 0.1972, 0.4324], ["H", "8f", 0.0827, 0.3897, 0.9353], ["H", "8f", 0.073, 0.304, 0.6599], ["Cl", "4e", 0, 0.8983, 0.25]], "relaxed_in": "r²SCAN+rVV10", "starting_structure": "a measured one from the Crystallography Open Database"}, "values": {"sites": {"Co": {"Vzz_1e21_V_per_m2": 10.8, "asymmetry": 0.31, "isotope": "59Co", "quadrupole_coupling_size_MHz": 110, "highest_NQR_line_MHz": 23.3}, "C1": {"Vzz_1e21_V_per_m2": -2.05, "asymmetry": 0.05}, "C2": {"Vzz_1e21_V_per_m2": -2.62, "asymmetry": 0.48}, "C3": {"Vzz_1e21_V_per_m2": 3.78, "asymmetry": 0.27}, "C4": {"Vzz_1e21_V_per_m2": 3.42, "asymmetry": 0.28}, "O1": {"Vzz_1e21_V_per_m2": -13.3, "asymmetry": 0.61, "isotope": "17O", "quadrupole_coupling_size_MHz": 8.22, "highest_NQR_line_MHz": 2.32}, "O2": {"Vzz_1e21_V_per_m2": -11.7, "asymmetry": 0.77, "isotope": "17O", "quadrupole_coupling_size_MHz": 7.23, "highest_NQR_line_MHz": 1.99}, "N": {"Vzz_1e21_V_per_m2": -4.6, "asymmetry": 0.02, "isotope": "14N", "quadrupole_coupling_size_MHz": 2.27, "highest_NQR_line_MHz": 1.72}, "H1": {"Vzz_1e21_V_per_m2": 2.81, "asymmetry": 0.14, "isotope": "2H", "quadrupole_coupling_size_MHz": 0.194, "highest_NQR_line_MHz": 0.153}, "H2": {"Vzz_1e21_V_per_m2": 2.8, "asymmetry": 0.1, "isotope": "2H", "quadrupole_coupling_size_MHz": 0.194, "highest_NQR_line_MHz": 0.15}, "H3": {"Vzz_1e21_V_per_m2": 2.46, "asymmetry": 0.06, "isotope": "2H", "quadrupole_coupling_size_MHz": 0.17, "highest_NQR_line_MHz": 0.13}, "H4": {"Vzz_1e21_V_per_m2": 2.7, "asymmetry": 0.1, "isotope": "2H", "quadrupole_coupling_size_MHz": 0.186, "highest_NQR_line_MHz": 0.144}, "Cl": {"Vzz_1e21_V_per_m2": -5.57, "asymmetry": 0.66, "Vzz_axis": "at 89° to its shortest bond (to Co)", "isotope": "35Cl", "quadrupole_coupling_size_MHz": 11.0, "highest_NQR_line_MHz": 5.89}}}, "ground_state": {"method": "r²SCAN+rVV10", "program": "dft", "energy_above_hull_meV_per_atom": 206, "magnetic_order": "ferromagnetic", "kind_of_order_is_decided_in_this_method": false}, "notes_on_the_results": {"notes": ["By Löwdin's projections, Cl's p orbital along the axis of Vzz holds 1.96 electrons, and the two across it 1.88 each on average. These counts move charge from anions to cations, so they compare only between sites with like neighbours, and to about 0.03 electron. In our tests an imbalance of under 0.2 electron followed the gradient poorly.", "The remaining notes are on the crystal's structure and ground state.", "The magnetic order is undecided, since the lowest states are too close to rank with confidence."]}, "run_times": {"this_property": ["r²SCAN+rVV10 single point with electric field gradients (44 atoms, 144 k-points, spin-polarised): 1.7 min on 16 vCPUs (AMD EPYC).", "r²SCAN+rVV10 single point (44 atoms, 144 k-points, spin-polarised): 2.0 min on 16 vCPUs (AMD EPYC).", "Together these used 60 vCPU-minutes."]}}